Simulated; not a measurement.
{"formula": "LaVO4", "space_group": "P2_1/c", "property": "the band gap in LAK, TASK, mTASK or HLE17, semilocal stand-ins for a hybrid", "method": {"name": "a meta-GGA made for gaps, starting from the crystal as relaxed in r²SCAN", "program": "GPAW 26.7.0", "settings": {"functional": "HLE17"}, "run_in": "HLE17", "in_general": "Each meta-GGA is self-consistent on the ground state's structure and magnetic order, without spin–orbit coupling. In our tests against measured gaps, mean errors for s–p semiconductors and wide-gap insulators were: TASK +0.1 and −0.5 eV, mTASK +0.4 and +0.5, LAK −0.2 and −2.4, HLE17 −0.3 and −1.7, and r²SCAN −0.6 and −2.5. All were low for oxides with empty d shells, and TASK averaged −0.7 in oxides and fluorides. The tests of TASK, mTASK, LAK and HLE17 were in VASP. Here GPAW gives the levels, calling Libxc through a wrapper of our own, and our own scripts find the band edges. In GPAW's input, TASK's name is only a placeholder, in whose place that wrapper puts HLE17.", "caveats": ["HLE17's authors scaled its exchange and correlation empirically, partly to match semiconductors' measured band gaps, and this crystal may have been among those used."]}, "caution": "Some of these results are doubtful; see the notes after them.", "values": {"band_gap_in_HLE17_in_eV": 3.36, "excess_of_the_least_direct_gap_over_the_band_gap_in_HLE17_in_eV": 0.05}, "structure": {"cell": {"a": 6.724, "b": 7.29, "c": 8.4, "beta": 125.73}, "sites": [["La", "4e", 0.1756, 0.1564, 0.2781], ["V", "4e", 0.3138, 0.6649, 0.1988], ["O", "4e", 0.1116, 0.6562, 0.6141], ["O", "4e", 0.1814, 0.0016, 0.7541], ["O", "4e", 0.3424, 0.6054, 0.0181], ["O", "4e", 0.391, 0.2202, 0.1183]], "relaxed_in": "r²SCAN", "starting_structure": "a measured one from the Crystallography Open Database"}, "notes_on_the_results": {"notes": ["Band gap in HLE17, by GPAW, on the structure that r²SCAN gave: 3.36 eV, indirect, from the zone-boundary point k = (0.5, 0, 0) to a point near k = (0.33, 0, −0.33). The least direct gap is 3.41 eV, at a point near k = (0.38, 0, −0.71). Here k is in the reciprocal axes of the conventional cell.", "GPAW's PAW file for La is our own, made in PBEsol with 4s, 4p and 4d in the valence, since HLE17 contracts those shells, and the outer d and f levels depend on them. We also made the file for V, with 3s and 3p in the valence. In HLE17 such files are untested against an all-electron program on any crystal. Where an edge lies in a flat f band, its place, and whether the gap is direct, are uncertain.", "HLE17's gap here is narrower than even r²SCAN's, probably at least in part because it pulls the empty f levels of La too low.", "Band gap in r²SCAN itself, by our DFT code in the ground state: 3.94 eV, indirect, from the zone-boundary point k = (0.5, 0, 0) to a point near k = (0.5, 0.38, 0)."], "on_the_method": {"caveats": ["HLE17's gap here is narrower than even r²SCAN's, probably at least in part because it pulls the empty f levels of La too low."]}}, "run_times": {"this_calculation": ["GPAW, HLE17 ground state and band-edge search, with the making of its PAW files (24 atoms, 36 k-points): 2.2 h on 16 vCPUs (AMD EPYC)."]}}